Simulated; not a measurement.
{"formula": "Na2MgIn", "space_group": "F-43m", "property": "Bader charges", "method": {"name": "r²SCAN, with Bader's analysis of the density", "program": "our DFT code", "known_error": "In our tests on over 100 crystals, our DFT code's and VASP's mean charges of an element differed by 0.01 e in the median, and by about 0.3 e at most, in perchlorates, where our DFT code's match a calculation with all the electrons."}, "notes": ["A Bader charge is not an oxidation state: in a salt it's usually smaller, and in an alloy it also counts how the atoms share the space.", "Our own script averages the atoms' charges, and gives any maximum of the density on a bond between two like atoms of a non-metal or metalloid to those atoms.", "Electrons between the atoms, as in an electride, count as an atom's unless the density has a maximum there."], "values": {"mean_charges_e": {"Na": 0.75, "Mg": 0.83, "In": -2.32}, "mean_basin_volumes_Å3": {"Na": 10.7, "Mg": 18.0, "In": 61.9}}, "structure": {"cell": {"a": 7.399}, "sites": [["Na", "4a", 0, 0, 0], ["Na", "4c", 0.25, 0.25, 0.25], ["Mg", "4b", 0.5, 0.5, 0.5], ["In", "4d", 0.75, 0.75, 0.75]], "relaxed_in": "r²SCAN", "starting_structure": "a calculated one from the Alexandria database"}, "ground_state": {"method": "r²SCAN", "program": "our DFT code", "energy_above_hull_meV_per_atom": 12, "magnetic_order": "none"}, "run_times": {"this_property": ["Our DFT code, r²SCAN single point with Bader charges (4 atoms, 13×13×13 k-mesh): 15 s on 4 vCPUs (Intel Xeon)."]}}